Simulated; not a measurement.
{"fragment": "Mo(HF)NF3", "formula": "MoHNF4", "face": "β-Mo₂N(001)", "about": "Part of a network of reactions for the thermal atomic layer deposition of Mo2N on itself. The slab was cut from the crystal at rev-vdW-DF2's lattice (a = 4.244, c = 7.987 Å), and is 10.3 Å thick, with its lowest 67% of atoms held and Mo and N outermost. In rev-vdW-DF2 it had the lowest surface energy of 12 endings with the film's own formula, of 8 low-index faces that aren't polar, each in its smallest cell. In rev-vdW-DF2's tests of this slab with Cl, CO and an adatom, a finer k-mesh than the energies' moved an energy of adsorption by up to 0.03 eV (1.3%), a wider cell (where the site was the same) by 0.01 eV (0.4%), and more held layers by 0.01 eV (0.6%), where the percentages are of those energies' mean size. In rev-vdW-DF2 3.5% of the bulk crystal's phonon modes are imaginary, down to 125i cm⁻¹, so it may distort, though this slab didn't. By that functional's static energies this ending would take up more N wherever the film is stable, so a lone fragment here binds to a face that would probably be partly covered. Vibrations are taken on a rigid slab, so by the reduced mass the stretch of a bond to one of its N, other than H's, can be a quarter or more too low. The film is taken to be this form of the crystal, though it may grow in another, or be amorphous.", "method": "Plane-wave PAW DFT. rev-vdW-DF2 made the structures and vibrations, from starts that learned potentials proposed, and r²SCAN+rVV10, optB88-vdW and RPBE are single points on those structures. optB88-vdW is close kin to rev-vdW-DF2, so their agreement shows little, and RPBE has no dispersion, so it binds large fragments too weakly. A star marks what is adsorbed. Each fragment is alone in its cell on a clean face, where a film that grows is crowded and rough. Energies are electronic, with no zero-point energy unless they say so. The slab is Mo72N36, with its lowest 72 atoms held, in a cell of 1.08 nm² by 27.5 Å, with a dipole correction. Its k-mesh is 2×2 shifted for structures and 3×3 shifted for energies, which are extrapolated from a Gaussian smearing of 0.2 eV. Each energy had a search for lower electronic states. rev-vdW-DF2's also tested for a magnet, and the other methods have spin only where it found one. Free molecules and solids were relaxed in rev-vdW-DF2 too, in cells and meshes of their own, and each method has one cutoff for them and the slab. Atoms count as bonded within 1.22 times the sum of their covalent radii plus 0.1 Å, and hollows of different stacking aren't told apart. Wavenumbers are with the slab held still, so by the reduced mass the stretch of a bond to one of its atoms is too low, by up to about half where that atom is much the lighter.", "search": "The learned potential PET-MAD relaxed 112 starts, which were made by docking it at random sites. It then tried 96 changes to the lowest. Another learned potential relaxed 144 more starts. DFT relaxed 3 of the proposed structures.", "known_errors": ["Against 9 binding energies of H, O and small molecules on Ru, Rh and Ir, derived from measurements, the mean absolute error was 0.33 eV (29% of the mean size) in rev-vdW-DF2, 0.49 (43%) in r²SCAN+rVV10, 0.33 (29%) in optB88-vdW and 0.29 (25%) in RPBE. In rev-vdW-DF2, all of them were too strong. RPBE's error is mostly that of NH₃ and two alkanes, which it binds too weakly or not at all. In rev-vdW-DF2, 7 differences between them of over 0.2 eV (0.61 on average) were 25% off, and 100% had the right sign. So rev-vdW-DF2 missed our pass mark (0.2 eV and 25%, with differences under 50% off and 85% right in sign). Trends between faces are barely tested. No measured case had a halogen, a precursor or a large ligand, or was on Mo or a compound.", "In all 26 whole reactions that were checked against tabulated enthalpies (of metal halides, carbonyls and RuO₄), all four methods put the way from the gaseous precursor to the film too far uphill, by a mean 1.6 to 1.9 eV a molecule (47% to 57% of the mean size). Their spread doesn't show this error, and how it's shared among the steps is unknown.", "A random 75 early fragments were searched again, about three times as hard and from another seed. In rev-vdW-DF2 that found a state over 0.1 eV lower (3% of a mean formation energy) in 6 of them, by at most 0.8 eV. The larger ones among them had had about 50 to 65 starts on PET-MAD, where later ones have 112."], "first_starts_that_became_something_else_on_PET-MAD": {"MoNF3* + HF*": 25, "MoNF4* + H*": 14, "Mo(HF)NF2* + F*": 11, "Mo(NH)F3* + F*": 6, "others": 7}, "formation_energy_eV": {"reaction": "Mo(solid) + 4 HF(g) + NH3(g) → Mo(HF)NF3* + 3 H2(g)", "rev-vdW-DF2": -4.64, "r²SCAN+rVV10": -5.27, "optB88-vdW": -5.05, "RPBE": -3.12, "range": "2.15 eV, 48% of their mean size (0.63 eV without RPBE)", "signs": "agree"}, "in_rev-vdW-DF2": {"bonded": "Mo to 4 Mo; F to 1 Mo (×3); N to 1 Mo", "bonds_to_the_slab_Å": {"Mo1–Mo(s)": [2.71, 2.77, 2.77, 2.92], "F4–Mo(s)": [2.09], "F5–Mo(s)": [2.09], "F6–Mo(s)": [2.1], "N7–Mo(s)": [2.0]}, "own_bonds_Å": {"Mo1–F2": 2.48, "F2–H3": 0.98, "Mo1–F4": 2.04, "Mo1–F5": 2.04, "Mo1–F6": 2.17, "Mo1–N7": 1.79}, "bader_charge_e": -1.57, "bader_charges_e": {"Mo1": 1.56, "F2": -0.72, "H3": 0.69, "F4": -0.67, "F5": -0.67, "F6": -0.7, "N7": -1.05}, "work_function_eV": {"clean": 4.15, "with_it": 4.92}, "d_band_centre_of_the_bonded_atoms_when_clean_eV": -0.3, "largest_move_of_a_slab_atom_Å": 0.14, "wavenumbers_cm-1": "63 88 122 133 142 169 212 219 227 273 308 351 352 416 468 480 526 673 761 836 3039", "structure_Å": "Mo1 0.00 0.00 1.66; F2 0.47 0.47 4.05; H3 1.04 1.04 3.50; F4 1.28 -1.58 1.87; F5 -1.57 1.29 1.87; F6 -1.53 -1.52 1.85; N7 1.27 1.26 1.78; Mo(s) -1.58 -1.57 -0.24; Mo(s) 1.39 1.38 -0.21; Mo(s) -1.54 1.34 -0.22; Mo(s) 1.33 -1.54 -0.22"}, "doubts": ["Some of these results are doubtful; see the notes after them."], "notes_on_the_results": {"doubts": ["In DFT 2 of its 3 starts didn't stay whole, and the lowest of those became MoNF3* + HF*, so this minimum may be a high and short-lived one, whose energy is no guide to how strongly the face binds it."]}, "run_times": ["a search for a fragment's poses with the learned potential PET-MAD (115 atoms): 948 s on 16 vCPUs (AMD EPYC).", "relaxations with a learned potential, and not DFT (115 atoms): 34 s on one shared H100.", "rev-vdW-DF2 relaxation of a slab, 4 runs (108 to 115 atoms): 56 to 368 s each on 16 vCPUs (AMD EPYC).", "rev-vdW-DF2 single point on a slab, with a search for lower electronic states, 3 runs (108 to 115 atoms): 31 to 1,487 s each on 16 vCPUs (AMD EPYC, Intel Xeon).", "r²SCAN+rVV10 single point on a slab, with a search for lower electronic states, 2 runs (108 to 115 atoms): 227 to 317 s each on 16 vCPUs (AMD EPYC).", "optB88-vdW single point on a slab, with a search for lower electronic states, 2 runs (108 to 115 atoms): 95 to 153 s each on 16 vCPUs (Intel Xeon).", "RPBE single point on a slab, with a search for lower electronic states, 2 runs (108 to 115 atoms): 98 to 122 s each on 16 vCPUs (Intel Xeon).", "rev-vdW-DF2 force constants of an adsorbate by finite differences in the DFT code, 2 runs (115 atoms): 436 to 624 s each on 16 vCPUs (AMD EPYC, Intel Xeon)."]}